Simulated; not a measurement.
{"formula": "Rh3Pb2S2", "space_group": "R-3m", "property": "electric field gradients and quadrupole couplings", "method": {"name": "r²SCAN", "program": "dft", "known_error": "In our tests on 74 crystals, 83 quadrupole couplings of various elements lay typically 10% from the measured ones, and within 25% four times in five, though small ones can be far off."}, "notes": ["The gradients are for atoms at rest. Vzz is the tensor's principal value of largest size. A coupling is the size of eQVzz/h, for the isotope's tabulated quadrupole moment Q (Stone, IAEA, INDC(NDS)-0833, 2021). A site's number counts its element's sites in the structure's order.", "Spin–orbit coupling is left out, which can move the gradients at and beside Pb. In our tests it moved some heavy elements' by next to nothing, and Bi's in Bi₂Se₃ by over half.", "We haven't compared a gradient at Pb1 and Pb2 with measurement, so the known error doesn't cover it."], "caution": "Some of these results are doubtful; see the notes after them.", "values": {"sites": {"Rh": {"Vzz_1e21_V_per_m2": 2.44, "asymmetry": 0.65}, "Pb1": {"Vzz_1e21_V_per_m2": -64.6, "asymmetry": 0.0}, "Pb2": {"Vzz_1e21_V_per_m2": 75.6, "asymmetry": 0.0}, "S": {"Vzz_1e21_V_per_m2": -2.39, "asymmetry": 0.0, "Vzz_axis": "along c", "isotope": "33S", "quadrupole_coupling_size_MHz": 4.01, "highest_NQR_line_MHz": 2.01}}}, "structure": {"cell": {"a": 5.746, "c": 13.972}, "sites": [["Rh", "9d", 0.5, 0, 0.5], ["Pb", "3a", 0, 0, 0], ["Pb", "3b", 0, 0, 0.5], ["S", "6c", 0, 0, 0.2824]], "relaxed_in": "r²SCAN", "starting_structure": "a calculated one from the Materials Project"}, "ground_state": {"method": "r²SCAN", "program": "dft", "energy_above_hull_meV_per_atom": 0, "magnetic_order": "none"}, "notes_on_the_results": {"notes": ["By Löwdin's projections, S's p orbital along the axis of Vzz holds 1.52 electrons, and the two across it 1.47 each on average. These counts move charge from anions to cations, so they compare only between sites with like neighbours, and to about 0.03 electron. In our tests an imbalance of under 0.2 electron followed the gradient poorly.", "At Rh, Pb1 and Pb2, a coarser mesh of k-points may change the gradient by up to a quarter, or by 0.04 × 10²¹ V/m² where it is small."]}, "run_times": {"this_property": ["r²SCAN single point with electric field gradients (7 atoms, 14×14×14 k-mesh): 12 s on 16 vCPUs (AMD EPYC).", "r²SCAN single point with electric field gradients (7 atoms, 11×11×11 k-mesh): 16 s on 4 vCPUs (AMD EPYC).", "r²SCAN single point (7 atoms, 9×9×9 k-mesh): 14 s on 4 vCPUs (AMD EPYC).", "Together these used 5.2 vCPU-minutes."]}}